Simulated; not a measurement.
{"formula": "SrSnO3", "space_group": "P2_1/c", "property": "elastic stiffness", "method": {"name": "r²SCAN, from the stresses under strains of about 1% with the atoms relaxed, at 0 K", "program": "dft", "known_error": "In our tests of r²SCAN on semiconductors and insulators without moments, the bulk modulus was typically 6% from the measured one (167 crystals), and the shear modulus 4%, mostly too high (57)."}, "notes": ["The constants are the independent ones, in Voigt's notation, with x along a and y in the plane of a and b.", "The first three moduli are a polycrystal's, as Hill's means of Reuss's and Voigt's bounds, and they give the sound speeds and the Debye temperature. The hydrostatic bulk modulus is a single crystal's, in the limit of zero pressure. The minimum conductivity is Cahill's estimate of what vibrations alone would carry in the same solid fully disordered, at high temperature, and isn't the crystal's.", "An elastically stable crystal can still have unstable vibrations.", "The values leave out spin–orbit coupling.", "The remaining notes are on the crystal's structure and ground state.", "The gap in r²SCAN is typically 20 to 30% too narrow, by our tests."], "structure": {"cell": {"a": 7.359, "b": 5.479, "c": 7.537, "beta": 113.3}, "sites": [["Sr", "4e", 0.1224, 0.2505, 0.1364], ["Sn", "4e", 0.4095, 0.7399, 0.3827], ["O", "4e", 0.1282, 0.6806, 0.7192], ["O", "4e", 0.3194, 0.0876, 0.9605], ["O", "4e", 0.4356, 0.5621, 0.1379]], "relaxed_in": "r²SCAN", "starting_structure": "a calculated one from the Alexandria database"}, "values": {"bulk_modulus_GPa": 122, "shear_modulus_GPa": 62.4, "young_modulus_GPa": 160, "poisson_ratio": 0.28, "elastically_stable": true, "elastic_constants_GPa": {"C11": 222, "C12": 67.2, "C13": 79.8, "C22": 194, "C23": 83.3, "C33": 223, "C44": 71.0, "C55": 62.2, "C66": 51.3, "C15": -19.5, "C25": 14.2, "C35": 4.4, "C46": 10.6}, "density_g_per_cm3": 6.05, "hydrostatic_bulk_modulus_GPa": 121, "bulk_modulus_bounds_GPa": [121, 122], "shear_modulus_bounds_GPa": [60.6, 64.2], "universal_anisotropy_index": 0.3, "bulk_over_shear_modulus": 1.95, "young_moduli_along_x_y_z_GPa": [175, 151, 174], "linear_compressibilities_along_x_y_z_per_TPa": [2.69, 3.23, 2.31], "longitudinal_sound_speed_km_per_s": 5.82, "transverse_sound_speed_km_per_s": 3.21, "mean_sound_speed_km_per_s": 3.58, "debye_temperature_K": 442, "minimum_lattice_thermal_conductivity_W_per_m_K": 1.2}, "measured": ["Measured on SrSnO3 (perovskite, Pnma): density 6.434 g/cm³ (from unit-cell volume).", "Measured on SrSnO3 (orthorhombic, Pnma): density 6.56 g/cm³ (powder, X-ray density)."], "ground_state": {"method": "r²SCAN", "program": "dft", "energy_above_hull_meV_per_atom": 76, "magnetic_order": "none"}, "notes_on_the_results": {"notes": ["The remaining notes are on the crystal's structure and ground state.", "The crystal lies 76 meV per atom above another structure of this formula, a measured one (COD 9014162) in space group Pnma."]}, "run_times": {"this_property": ["r²SCAN relaxation in a fixed cell for the elastic constants, 9 runs (20 atoms, 72 k-points): from 10 s (2 steps) to 58 s (4 steps) on 16 vCPUs, summing to 2.9 min."]}}